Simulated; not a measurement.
{"formula": "CrPSe3", "space_group": "P2_1/m", "property": "orbital make-up of the electronic states", "method": {"name": "r²SCAN+rVV10, with Löwdin's projections of the states", "program": "our DFT code", "known_error": "In our tests on 61 crystals, our DFT code and VASP agreed within 0.05 eV on a centre and 1 point on a share nine times in ten, but another choice of orbitals often changes a share by 10 to 60% of itself, and typically moves a centre by 0.1 eV, or by 0.3 for an early metal's d and 0.7 for a metal's p."}, "notes": ["Our DFT code projects the states on free atoms' orbitals, made orthogonal by Löwdin's method, and our own script averages over energy, so counts and shares are approximate.", "A shell's centre is the mean energy of the middle 80% of its filled states, over all its element's atoms, and its marks are the means around their 10% and 90% points. Its count includes its share of the bonds, so a formally empty shell has one too.", "Energies are from the valence-band top, and states are counted down to −17 eV. A shell may have gaps between its marks, so its centre is a mean and needn't be a level. Weight in a distant band can pull a mark far out, and the centre too.", "The shares of the highest filled and the lowest empty state are means over any states that are degenerate with them. Those within 0.3 eV can differ, since a flatter band nearby can outweigh that state.", "The rest of the states lies in shells that aren't named, such as most elements' outer s, or in no orbital, as between the atoms. Most metals' empty p shells aren't projected on, so their neighbours' counts and shares take in part of that weight.", "These states are calculated without spin–orbit coupling, which would split Se 4p.", "The remaining notes are on the crystal's structure and ground state.", "Without a U, the gap in r²SCAN+rVV10 of a compound with moments on an open d shell can be several times too narrow.", "r²SCAN+rVV10 can choose the wrong magnetic order, or give one to a crystal that really has none."], "caution": "The crystal's structure or ground state is in some doubt; see the notes after the results.", "values": {"filled_shells": {"Cr 3d": {"electrons_per_atom": 4.8, "centre_eV": -2.65, "lower_mark_eV": -5.1, "upper_mark_eV": -1.4}, "P 3p": {"electrons_per_atom": 3.0, "centre_eV": null, "lower_mark_eV": null, "upper_mark_eV": -2.4}, "Se 4p": {"electrons_per_atom": 4.4, "centre_eV": -3.56, "lower_mark_eV": -6.6, "upper_mark_eV": -1.4}}, "shares_within_0.3_eV_of_the_valence_band_top_percent": {"Se 4p": 61, "Cr 3d": 18, "P 3p": 8, "the rest": 13}, "shares_within_0.3_eV_of_the_conduction_band_bottom_percent": {"Cr 3d": 45, "Se 4p": 33, "P 3p": 11, "the rest": 11}, "shares_of_the_highest_filled_state_percent": {"Se 4p": 63, "Cr 3d": 16, "P 3p": 6, "the rest": 15}, "shares_of_the_lowest_empty_state_percent": {"Cr 3d": 48, "Se 4p": 21, "P 3p": 18, "the rest": 13}, "other_spins_edge_below_the_valence_band_top_eV": 0.25, "other_spins_edge_above_the_conduction_band_bottom_eV": 0.37, "top_and_bottom_have_opposite_spins": false}, "structure": {"cell": {"a": 6.174, "b": 11.258, "c": 6.991, "beta": 112.96}, "sites": [["Cr", "4f", 0.2444, 0.0841, 0.4721], ["P", "2e", 0.6266, 0.25, 0.2246], ["P", "2e", 0.7849, 0.25, 0.5721], ["Se", "2e", 0.0032, 0.25, 0.2186], ["Se", "2e", 0.4976, 0.25, 0.6914], ["Se", "4f", 0.0199, 0.0936, 0.7123], ["Se", "4f", 0.4761, 0.0445, 0.2539]], "relaxed_in": "r²SCAN+rVV10", "starting_structure": "a calculated one from the Materials Project"}, "ground_state": {"method": "r²SCAN+rVV10", "program": "our DFT code", "energy_above_hull_meV_per_atom": 26, "magnetic_order": "ferromagnetic", "kind_of_order_is_decided_in_this_method": false}, "notes_on_the_results": {"notes": ["Part of P 3p lies far down, among the s bands, which pull its lower mark down to −13.8 eV, and can pull its centre too, which comes out at −6.27 eV, so neither is given as a value.", "The remaining notes are on the crystal's structure and ground state.", "The crystal's relaxation began in space group C2/m with 10 atoms in the primitive cell, and didn't keep that symmetry.", "The magnetic order is undecided, since an order that lay near or below parallel spins in rougher runs has no final run on this structure.", "The gap depends on the magnetic order: on the k-points of the final runs in r²SCAN+rVV10, an order with opposed spins at +18.7 meV per Cr has a gap about 0.5 eV wider than the given order's."]}, "run_times": {"this_property": ["Our DFT code, r²SCAN+rVV10 single point with density of states (40 atoms, 45 k-points, 200-point k-mesh for the density of states, spin-polarised): 10 min on 16 vCPUs (AMD EPYC)."]}}